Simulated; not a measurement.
{"formula": "Sr2RhAu3In4", "space_group": "P-4m2", "property": "electric field gradients and quadrupole couplings", "method": {"name": "r²SCAN", "program": "dft", "known_error": "These runs use's own PAW data, which differ from the ground state's."}, "notes": ["The gradients are for atoms at rest. Vzz is the tensor's principal value of largest size. A coupling is the size of eQVzz/h, for the isotope's tabulated quadrupole moment Q (Stone, IAEA, INDC(NDS)-0833, 2021). A site's number counts its element's sites in the structure's order.", "Spin–orbit coupling is left out, which can move the gradients at and beside Au and In. In our tests it moved some heavy elements' by next to nothing, and Bi's in Bi₂Se₃ by over half."], "caution": "Some of these results are doubtful; see the notes after them.", "values": {"sites": {"Sr": {"Vzz_1e21_V_per_m2": 0.91, "asymmetry": 0.24, "isotope": "87Sr", "quadrupole_coupling_size_MHz": 6.72, "highest_NQR_line_MHz": 1.11}, "Rh": {"Vzz_1e21_V_per_m2": null}, "Au1": {"Vzz_1e21_V_per_m2": 10.6, "asymmetry": 0.0, "Vzz_axis": "along c", "isotope": "197Au", "quadrupole_coupling_size_MHz": 140, "highest_NQR_line_MHz": 69.9}, "Au2": {"Vzz_1e21_V_per_m2": -5.53, "asymmetry": 0.2, "Vzz_axis": "along c (towards a neighbouring In)", "isotope": "197Au", "quadrupole_coupling_size_MHz": 73.2, "highest_NQR_line_MHz": 36.8}, "In1": {"Vzz_1e21_V_per_m2": -5.31, "asymmetry": 0.0, "isotope": "115In", "quadrupole_coupling_size_MHz": 99.0, "highest_NQR_line_MHz": 16.5}, "In2": {"Vzz_1e21_V_per_m2": -5.35, "asymmetry": 0.0, "isotope": "115In", "quadrupole_coupling_size_MHz": 99.9, "highest_NQR_line_MHz": 16.7}, "In3": {"Vzz_1e21_V_per_m2": 4.69, "asymmetry": 0.65, "isotope": "115In", "quadrupole_coupling_size_MHz": 87.5, "highest_NQR_line_MHz": 14.1}}}, "structure": {"cell": {"a": 4.581, "c": 11.539}, "sites": [["Sr", "2g", 0, 0.5, 0.2421], ["Rh", "1a", 0, 0, 0], ["Au", "1b", 0.5, 0.5, 0], ["Au", "2g", 0, 0.5, 0.6425], ["In", "1c", 0.5, 0.5, 0.5], ["In", "1d", 0, 0, 0.5], ["In", "2g", 0, 0.5, 0.8782]], "relaxed_in": "r²SCAN", "starting_structure": "a calculated one from the Alexandria database"}, "ground_state": {"method": "r²SCAN", "program": "dft", "energy_above_hull_meV_per_atom": 68, "magnetic_order": "none"}, "notes_on_the_results": {"notes": ["In 10²¹ V/m², Vzz comes out as +0.18 (asymmetry 0.00) at Rh. That isn't given as a value, since it changes much with the k-points.", "By Löwdin's projections in the DFT code, Au1's d orbitals hold 9.63 electrons, and dxy + dx²−y² − (dxz + dyz)/2 − dz² is −0.01, with z along the axis of Vzz; Au2's d orbitals hold 9.64 electrons, and dxy + dx²−y² − (dxz + dyz)/2 − dz² is 0.00, with z along the axis of Vzz. These counts move charge from anions to cations, so they compare only between sites with like neighbours, and to about 0.03 electron. A positive imbalance makes Vzz more positive, but uneven p orbitals, which aren't counted, often outweigh it.", "The gradient at Au1 and Au2 is less sure than the known error says. Those of linear gold(I) were 11 to 38% too small, and those of square-planar gold(III) up to 1.9 mm/s off, most of all where the measured one is near zero.", "At Sr, In1, In2 and In3, a coarser mesh of k-points may change the gradient by up to a quarter, or by 0.04 × 10²¹ V/m² where it is small."]}, "run_times": {"this_property": ["r²SCAN single point with electric field gradients (10 atoms, 1,620 k-points): 2.8 min on 4 vCPUs (Intel Xeon).", "r²SCAN single point with electric field gradients on a coarser k-mesh as a check (10 atoms, 768 k-points): 96 s on 4 vCPUs (Intel Xeon).", "r²SCAN single point (10 atoms, 384 k-points): 32 s on 4 vCPUs (AMD EPYC).", "Together these used 20 vCPU-minutes."]}}